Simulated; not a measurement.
{"formula": "NbS3", "space_group": "P2_1/m", "property": "surface energy and work function", "of": {"face": "(1 0 -1)", "termination": "S, with 2 S at 0.70 Å beneath it as cut"}, "method": {"name": "r²SCAN+rVV10 on a slab", "program": "dft", "known_error": "In our r²SCAN tests, work functions were 0.2 eV too low on average and up to 0.7 (37 faces of 16 crystals), and five elements' mean surface energies within 21% of measurement; compounds' are untested."}, "notes": ["The surface stress is rough: in our test on one face of a metal, it went from 0.8 to 1.9 N/m with the mesh and the thickness.", "Layers, chains or molecules can stay where the learned potential left them, with forces under the limit, so the outer atoms' moves are unsure.", "The cut breaks no bond between nearest neighbours.", "The slab is bare and stoichiometric. A learned potential (PET-OMat) chose its cut and starting positions, from which r²SCAN+rVV10 relaxed it. A reconstruction may have been missed, and no other thickness was tried."], "structure": {"cell": {"a": 9.588, "b": 3.356, "c": 14.762, "beta": 107.65}, "sites": [["Nb", "2e", 0.024, 0.25, 0.3814], ["Nb", "2e", 0.3384, 0.25, 0.0404], ["Nb", "2e", 0.3949, 0.25, 0.7036], ["S", "2e", 0.1275, 0.25, 0.5645], ["S", "2e", 0.4038, 0.25, 0.2235], ["S", "2e", 0.461, 0.25, 0.9053], ["S", "2e", 0.5835, 0.25, 0.4143], ["S", "2e", 0.7713, 0.25, 0.2527], ["S", "2e", 0.7721, 0.25, 0.6016], ["S", "2e", 0.8272, 0.25, 0.0691], ["S", "2e", 0.8404, 0.25, 0.9321], ["S", "2e", 0.9322, 0.25, 0.7342]], "relaxed_in": "r²SCAN+rVV10", "starting_structure": "a calculated one from the Materials Project", "slab": {"atoms": 48, "thickness_A": 18.0, "surface_cell": {"a": 3.36, "b": 14.97, "gamma": 90.0}}}, "values": {"surface_energy_J_per_m2": 0.19, "cleavage_energy_meV_per_A2": 24.1, "work_function_eV": 5.09, "tensile_surface_stress_averaged_over_directions_N_per_m": 0.1, "outer_atoms_move_out_from_slab_middle_A": {"S": 0.04}}, "ground_state": {"method": "r²SCAN+rVV10", "program": "dft", "energy_above_hull_meV_per_atom": 0, "magnetic_order": "none"}, "run_times": {"this_property": ["The learned potential PET-OMat, first guess at the structure, which DFT may not use (24 atoms): 14 s on 4 vCPUs (AMD EPYC).", "The learned potential PET-OMat, screening and relaxations of candidate slabs, 3 runs (at most 112 atoms): from 99 s (1 face) to 4.9 min (12 faces) on 16 vCPUs (Intel Xeon), summing to 8.7 min.", "r²SCAN+rVV10 relaxation in a fixed cell, 4 runs (48 atoms, cell with vacuum): from 6.0 min (33 k-points, 7 steps) to 16 min (22 k-points, 8 steps) on 16 vCPUs, summing to 44 min.", "r²SCAN+rVV10 single point, 7 runs: from 28 s (24 atoms, 510 k-points) to 3.1 min (48 atoms, 68 k-points, cell with vacuum) on 16 vCPUs (AMD EPYC), summing to 11 min.", "Together these used 17 vCPU-hours.", "These runs were for 4 cuts of its faces together."]}}